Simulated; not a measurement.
{"formula": "LiCuRuF6", "space_group": "Pc", "property": "magnetic ordering temperature, exchange couplings and magnons", "method": {"name": "r²SCAN fit to collinear orders' energies, with a classical Monte Carlo", "program": "The DFT code and UppASD 6.0.2", "known_error": "Our tests had too few crystals with such spins to give its error."}, "notes": ["These values belong to the calculated collinear order, which may well not be the real one, and another order would have others.", "The couplings are from the energies of collinear orders, with the relaxed crystal held. 22 runs were made, in cells of up to 72 atoms. The k-meshes have 24 to 48 points.", "The Curie–Weiss temperature is much rougher than an ordering temperature, and can have the wrong sign where couplings compete.", "With the same couplings, quantum spins S would have mean-field and Curie–Weiss temperatures (S + 1)/S times as large as these classical ones.", "The remaining notes are on the crystal's structure and ground state.", "r²SCAN can choose the wrong magnetic order, or give one to a crystal that really has none."], "caution": "Some of these results are doubtful; see the notes after them.", "values": {"curie_temperature_K": null}, "structure": {"cell": {"a": 4.644, "b": 4.602, "c": 10.365, "beta": 114.15}, "sites": [["Li", "2a", 0, 0.2353, 0], ["Cu", "2a", 0.3278, 0.2509, 0.3315], ["Ru", "2a", 0.6641, 0.2637, 0.6672], ["F", "2a", 0.0188, 0.4571, 0.833], ["F", "2a", 0.3181, 0.0658, 0.5015], ["F", "2a", 0.3501, 0.4482, 0.1684], ["F", "2a", 0.6332, 0.043, 0.8277], ["F", "2a", 0.7044, 0.48, 0.5139], ["F", "2a", 0.9627, 0.0202, 0.1573]], "relaxed_in": "r²SCAN", "starting_structure": "a calculated one from the Alexandria database"}, "ground_state": {"method": "r²SCAN", "program": "dft", "energy_above_hull_meV_per_atom": 14, "magnetic_order": "ferromagnetic", "kind_of_order_is_decided_in_this_method": false}, "notes_on_the_results": {"notes": ["This fit gave KCuF₃ five times its measured temperature, so with spins on Cu none of the figures below is given as a value.", "They are fitted to E = −Σ J e·e over pairs of unit vectors, so a positive J favours parallel spins. There are 7 couplings, out to 4.6 Å, which take in those of longer bonds. Of the couplings, 3 are too small to tell from none, and taken as none. The fit misses the energies by 1.1 meV per spin, where those energies span 35 meV per spin. So large a misfit could hide weak couplings that matter, so the results are rough. The spins are Cu 1.0 and Ru 1.0 μB, by the orders' net moments.", "The chief couplings in meV, each with the first atom's number of such neighbours: Cu–Ru +6.5 (1 at 3.18 Å), +15.4 (1 at 3.54 Å), +7.4 (1 at 3.62 Å), +4.4 (1 at 3.62 Å).", "All of one atom's couplings add up to: Cu +33.6, Ru +33.6 meV.", "In the model this order is stable against every small turn, so no spiral, canting or other order lies lower.", "In a classical Monte Carlo (UppASD) it orders at 74 K, against 130 K in mean field. The Curie–Weiss temperature is +130 K for these classical spins.", "Magnons, by UppASD's linear spin-wave theory without anisotropy: their band is 134 meV wide, and the stiffness D of ħω = Dq² is 102 meV Å², the geometric mean of three principal values that run from 66 to 140. That is an exchange stiffness A of 0.81 pJ/m.", "The remaining notes are on the crystal's structure and ground state.", "The crystal's relaxation began in space group P4_2nm with 18 atoms in the primitive cell, and didn't keep that symmetry.", "The magnetic order is undecided, since an order that lay near or below parallel spins in rougher runs has no final run on this structure.", "Without a U, the gap in r²SCAN of a compound with moments on an open d shell can be several times too narrow.", "The ground state leaves out spin–orbit coupling, which is strong on Ru, and can change or remove the moments, and with them the order and any gap."]}, "run_times": {"this_property": ["r²SCAN single point, 22 runs (spin-polarised): from 23 s (36 atoms, 48 k-points) to 2.4 min (72 atoms, 30 k-points) on 16 vCPUs, summing to 24 min.", "UppASD, classical Heisenberg Monte Carlo temperature scan with the model's ground state and spin waves (8 spins and 16 couplings per cell, supercells of some thousands of spins): 23 s on 16 vCPUs (AMD EPYC).", "Together these used 6.6 vCPU-hours."]}}